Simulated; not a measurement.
{"formula": "TlCdI3", "space_group": "Pnma", "property": "band gap under pressure", "method": {"name": "r²SCAN+rVV10, from cells of slightly less and more volume with the shape and atoms relaxed, at 0 K", "program": "dft", "known_error": "In our tests of r²SCAN on nine mostly stiff crystals without moments, the gap's dE/d ln V was on average 1.0 eV from the measured one and its dE/dP 7 meV per GPa, though a soft crystal's error per GPa can be many times that."}, "notes": ["The slopes leave out spin–orbit coupling, which can change them.", "The remaining notes are on the crystal's structure and ground state.", "Without spin–orbit coupling, the gap in r²SCAN+rVV10 of a halide of Tl or Pb is typically about 10% too narrow.", "With spin–orbit coupling a gap in r²SCAN+rVV10 is usually too narrow, so it needn't be nearer the real one than the gap without."], "caution": "The crystal's structure or ground state is in some doubt; see the notes after the results.", "structure": {"cell": {"a": 10.08, "b": 4.394, "c": 16.24}, "sites": [["Tl", "4c", 0.0596, 0.25, 0.176], ["Cd", "4c", 0.333, 0.25, 0.9444], ["I", "4c", 0.2087, 0.25, 0.7846], ["I", "4c", 0.3377, 0.25, 0.5106], ["I", "4c", 0.477, 0.25, 0.1078]], "relaxed_in": "r²SCAN+rVV10", "starting_structure": "a calculated one from the Materials Project"}, "values": {"gap_slope_with_pressure_meV_per_GPa": -133, "gap_slope_with_log_volume_eV": 2.96, "least_direct_gap_slope_with_log_volume_eV": 2.37, "hydrostatic_bulk_modulus_GPa": 22.3}, "ground_state": {"method": "r²SCAN+rVV10", "program": "dft", "energy_above_hull_meV_per_atom": 2, "band_gap_eV": 2.41, "band_gap_with_spin_orbit_eV": 2.16, "magnetic_order": "none"}, "notes_on_the_results": {"notes": ["With 2% less and more volume (steps of 0.02 in ln V), and the shape and atoms relaxed, the pressure changes by +0.48 and −0.41 GPa, which is a bulk modulus of 22.3 GPa. Each 1% of volume changes a by 0.54%, b by 0.22% and c by 0.24%.", "The r²SCAN+rVV10 gap changes by −56 meV when squeezed and by +62 meV when stretched, so dE/d ln V is 2.96 eV and dE/dP is −132.7 meV per GPa.", "The least direct gap changes by −47 meV when squeezed and by +48 meV when stretched, so its dE/d ln V is 2.37 eV and its dE/dP is −106.4 meV per GPa.", "The remaining notes are on the crystal's structure and ground state.", "Learned potentials relaxed some other structures of this formula and put them higher, and DFT didn't calculate them, so one may still be lower.", "The ground state's band edges weren't searched for again with spin–orbit coupling, so its gap with that may be too wide."]}, "run_times": {"this_property": ["r²SCAN+rVV10 relaxation in a fixed cell, 8 runs (20 atoms, 60 k-points): from 29 s (1 step) to 79 s (5 steps) on 16 vCPUs (Intel Xeon), summing to 6.4 min.", "r²SCAN+rVV10 single point with band energies, 3 runs (20 atoms, 16 k-points, bands at 54 k-points): 28 to 36 s each on 16 vCPUs (Intel Xeon), summing to 99 s.", "Together these used 2.1 vCPU-hours."]}}